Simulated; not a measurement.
{"reaction": "[La(C₂H₇O₇P₂)(H₂O)₇]²⁺ ⇌ [La(C₂H₆O₇P₂)(H₂O)₆]⁺ + H₂O + H⁺", "what": "Loss of a proton from La(III) with 1 × 1-hydroxyethane-1,1-diphosphonate, at a net charge of +2", "ligand": {"name": "1-hydroxyethane-1,1-diphosphonate", "as_a_neutral_molecule": "C₂H₈O₇P₂", "SMILES_without_its_movable_protons,_and_with_its_donors_numbered": "[O-:1]P([O-:2])(=[O:3])C(C)([O-:7])P([O-:4])([O-:5])=[O:6]"}, "about": "An equilibrium in water at 25 °C and infinite dilution, of the sort that decides what wet etches, cleans and polishes dissolve and keep in solution. A complex here has one central atom, and is given in its lowest form found, with whatever number of bound waters that has. Ions and ligands are crossed to fill series, so many of these species would really precipitate, polymerise or react further, or form too slowly to be seen, and none of that is considered.", "series": ["Loss of a proton from M(III) with 1 × 1-hydroxyethane-1,1-diphosphonate, at a net charge of +2", "Loss of a proton from La(III) with 1 × L, at a net charge of +2", "Loss of a proton from La(III) with n × 1-hydroxyethane-1,1-diphosphonate, at a net charge of +4 − 2n", "Loss of a proton from La(III) with 1 × 1-hydroxyethane-1,1-diphosphonate, at a net charge of q"], "method": {"solvent": "There are two models of the water, both inside a continuum. The fuller one gives each solute 12 explicit outer waters, beyond any that are bound to its centre. The other has no outer waters. The continuum has no hydrogen bonds, and hydrates small or highly charged ions too weakly, so without outer waters a reaction that neutralises charge is often too favourable by many powers of ten.", "structures": "The learned potential OrbMol-v2, with a cheap continuum and corrections from DFT, searched the number of bound waters, the donors, the protons' places, the shape and the conformation. The lowest forms were then relaxed in B3LYP-D4 by PySCF, in C-PCM water with SMD's radii, with def2-SVP on H to F, def2-TZVP on heavier atoms (less the main groups' f functions), and diffuse functions on N, chalcogens and halogens. They were ranked by their free energy in ωB97M-V, the main method, less 8 kJ/mol for each bound water, which is our estimate of its gain from outer waters. The lowest was given outer waters, as were any close second and any likely form with one or two more bound waters, which may last only among outer ones. The lowest of those was then taken, by that method and the potential's vibrations, or by DFT's own where those were in doubt. It's used in every method. The model with no outer waters uses the form from which that cluster was begun, which needn't be its own lowest. Except under its clusters, a species is described below as it is with no outer waters.", "outer_waters": "The learned potential searched about 250 arrangements of the outer waters on that form, and B3LYP-D4 relaxed the whole of the likeliest cluster in which the solute keeps its protons and ligands. Its vibrations are from one-sided differences of DFT's forces, less the potential's estimate of their anharmonic error. A solute X has the chemical potential of X(H₂O)₁₂, less that of (H₂O)₁₂ at a twelfth of the liquid's concentration. One minimum so stands for the liquid's many arrangements. Bound waters may come off as it relaxes, which leaves more than 12 outer ones, and those further ones are subtracted at water's own chemical potential. The solute's conformation isn't searched again among the waters, so it may keep an inner hydrogen bond that they would really open. A free ligand, or an ion with only water's ligands, usually has the mean of two or three independent searches. Any CCSD(T) value with outer waters is ωB97M-V's, plus what CCSD(T) changes in the reaction without them, in which each proton is for this counted as H₃O⁺ less H₂O. There is none if a species has another form among the waters.", "free_energies": "All methods share the terms for nuclear motion: a rigid rotor with B3LYP-D4's unscaled harmonic vibrations, from differences of its forces, with Grimme's free-rotor entropy for modes under about 100 cm⁻¹. Small imaginary wavenumbers, which waters' nearly free turns often give, count as real. The terms include the spin's multiplicity and the symmetry number, which for a complex and its clusters is that of its donors on the nearest ideal polyhedron, halved if it's chiral and its ligand isn't. A linear complex has the whole molecule's, if that is larger. Other forms, conformers and orbital degeneracy aren't counted. Solutes are at 1 mol/L, and water is the pure liquid.", "stand_ins": "So it searched again, with a closed-shell element standing in for the centre, for the forms and outer waters of [La(C₂H₇O₇P₂)(H₂O)₇]²⁺, and for the forms and outer waters of [La(C₂H₆O₇P₂)(H₂O)₆]⁺. DFT relaxed both results with the real element, and the second was taken if it was clearly lower or a new form.", "energies": "Final energies are single points by PySCF, in the def2-TZVPD basis with density fitting, in SMD's continuum of water at 25 °C, with SMD18's radii for Br and I and at least 2 Å for each metal. Elements past Kr have def2's scalar-relativistic core potentials, and there is no other relativity, no spin–orbit coupling and no counterpoise correction. The second continuum is C-PCM, with 1.2 times the van der Waals radii (1.32 Å for H, and at least 2.4 Å for metals) and no surface tensions. The values in a vacuum are on the same structures. There most ions with two or more negative charges don't bind their last electrons, which only the basis holds in.", "water": "With outer waters, a water molecule's chemical potential is the step from (H₂O)₁₂ to (H₂O)₁₃, by the means of about 16 searches of each. Without them, it's that of one molecule in the continuum, at 55.34 mol/L.", "protons": "With outer waters, the proton's chemical potential is calculated, as the step from (H₂O)₁₂ to H⁺(H₂O)₁₂. Without them it isn't calculated: its hydration free energy is −1112.5 kJ/mol, which Tissandier and colleagues derived from measurements (as given by Kelly, Cramer and Truhlar, J. Phys. Chem. B 111, 408).", "properties": "Charges, spins and Wiberg's bond orders are of ωB97M-V's orbitals in SMD, in intrinsic atomic orbitals that are built on the free atoms' Hartree–Fock orbitals. The frontier levels are that calculation's too, where the lowest empty one is often a diffuse state, and the dipole is about the centre of mass.", "tests": "Of 464 species that were searched again with twice the starts, 13 came out over 14 kJ/mol lower with outer waters, which is 2.5 powers of ten in a constant, and 13 as much higher. The largest fall was 25 kJ/mol. Of 925 searches of outer waters on ions that had several, 1 ended over 25 kJ/mol above their middle one, or the lower of two. Such a stray is left out, but wouldn't be noticed in a complex with a ligand, which nearly always has only one. In 189 reactions with no outer waters, ωB97M-V/def2-QZVPPD was 2.9 kJ/mol from the main method on average (4.2% of their free energies' mean size). In 189 reactions with no outer waters, ωB97M-V by Psi4 was 0.9 kJ/mol from the main method on average (1.3% of their free energies' mean size).", "runs": "The runs below include those on rival forms, whose warnings needn't apply to the forms that are used."}, "results": [{"model": "with 12 outer waters", "equation": "[La(C₂H₇O₇P₂)(H₂O)₇]²⁺ ⇌ [La(C₂H₆O₇P₂)(H₂O)₆]⁺ + H₂O + H⁺", "known_error": "Against 183 pKa values of complexes and oxoacids that were measured, or follow from measured constants, ωB97M-V's values with 12 outer waters were 1.6 powers of ten off on average (26% of their mean size), with a mean error of −0.3. The other methods' average misses were: PBE0-D3(BJ) 2.2, r²SCAN-D4 2.6, CCSD(T) 2.1 (on 81). Between like-charged cases that differ only in the ion or the ligand, the 1548 changes were off by 55% of their measured mean size, and 90% of the 1221 of a power of ten or more had the right sign. Within one oxidation state, the 563 changes were off by 80% of their measured mean size, and 85% of the 362 of a power of ten or more had the right sign. The check of ωB97M-V, whose marks were 2 powers of ten, 50% and 85%, was missed. For the 27 with this case's charges, the mean error was −0.4, with a standard deviation of 1.6. For the 4 with this ligand, the mean error was +0.4. Too few have this ion to give an error for those.", "scatter": "Independent searches of one solute's outer waters scatter by about 6 kJ/mol, which here is a standard deviation of about 1.4 in the value.", "pKa": {"ωB97M-V": -3.5, "PBE0-D3(BJ)": -3.8, "r²SCAN-D4": -3.6}, "agreement": "The 3 methods agree in sign, and span 0.3, or 9% of ωB97M-V's value. They share the structures and the model of the water, whose errors aren't in that spread."}, {"model": "with no outer waters", "equation": "[La(C₂H₇O₇P₂)(H₂O)₇]²⁺ ⇌ [La(C₂H₆O₇P₂)(H₂O)₆]⁺ + H₂O + H⁺", "known_error": "Against 184 pKa values of complexes and oxoacids that were measured, or follow from measured constants, ωB97M-V's values with no outer waters were 3.7 powers of ten off on average (61% of their mean size), with a mean error of −1.6. The other methods' average misses were: PBE0-D3(BJ) 3.7, r²SCAN-D4 3.6, LC-ωPBE-D3(BJ) 3.8, CCSD(T) 4.3 (on 98). Between like-charged cases that differ only in the ion or the ligand, the 1583 changes were off by 91% of their measured mean size, and 87% of the 1256 of a power of ten or more had the right sign. Within one oxidation state, the 564 changes were off by 118% of their measured mean size, and 85% of the 363 of a power of ten or more had the right sign. The check of ωB97M-V, whose marks were 2 powers of ten, 50% and 85%, was missed. For the 27 with this case's charges, the mean error was −3.1, with a standard deviation of 2.6. For the 4 with this ligand, the mean error was +0.4. Too few have this ion to give an error for those.", "pKa": {"ωB97M-V": -2.2, "PBE0-D3(BJ)": 0.2, "r²SCAN-D4": -0.3, "LC-ωPBE-D3(BJ)": -0.5}, "agreement": "The 4 methods differ in sign, and span 2.4, or 109% of ωB97M-V's value. They share the structures and the model of the water, whose errors aren't in that spread.", "in_another_continuum": {"ωB97M-V in C-PCM": 0.3}}], "free_energy's_parts_kJ_per_mol": {"ωB97M-V energy in a vacuum": 900.9, "ωB97M-V SMD solvation": 271.6, "the protons' cited hydration": -1112.5, "B3LYP-D4 nuclear motion, with spin and symmetry": -72.8, "total with no outer waters": -12.8, "ωB97M-V change to the model with outer waters": -7.3, "total with 12 outer waters": -20.1}, "species": [{"species": "[La(C₂H₇O₇P₂)(H₂O)₇]²⁺", "spin": "singlet", "coordination_number": 9, "shape": "capped square antiprismatic", "bonds_to_the_centre": [{"donor": "phosphoryl O of C₂H₇O₇P₂", "B3LYP-D4_lengths_Å": [2.57, 2.582], "ωB97M-V_bond_orders": [0.31, 0.31]}, {"donor": "H₂O", "B3LYP-D4_lengths_Å": [2.657, 2.657, 2.665, 2.665, 2.674, 2.683, 2.698], "ωB97M-V_bond_orders": [0.25, 0.24, 0.24, 0.24, 0.24, 0.23, 0.22]}], "ωB97M-V_charges_e": {"La": 1.68, "C₂H₇O₇P₂": -0.49, "H₂O, on average": 0.12}, "the_ligands'_movable_protons_are_on": {"phosphoryl O": 3, "alcohol O": 1}, "most_positive_proton": {"on": "O", "ωB97M-V_charge_e": 0.45, "B3LYP-D4_bond_length_Å": 0.974}, "ωB97M-V_levels_eV": {"highest filled": -10.357, "lowest empty": 0.296}, "ωB97M-V_dipole_D": 17.0, "ωB97M-V_SMD_solvation_energy_kJ_per_mol": -892.0, "B3LYP-D4_zero_point_energy_kJ_per_mol": 746.8, "symmetry_number": 1, "searched": {"relaxations by the learned potential": 504, "constitutions ranked by DFT": 56, "forms that DFT began to relax": 18}, "other_forms": [{"form": "[La(C₂H₇O₇P₂)(H₂O)₈]²⁺", "spin": "singlet", "shape": "capped square antiprismatic", "donors": {"phosphoryl O of C₂H₇O₇P₂": 1, "H₂O": 8}, "the_ligands'_movable_protons_are_on": {"phosphoryl O": 3, "alcohol O": 1}, "free_energy_above_it_with_no_outer_waters_kJ_per_mol": {"ωB97M-V": 21.8, "PBE0-D3(BJ)": 18.3, "r²SCAN-D4": 16.5, "LC-ωPBE-D3(BJ)": 22.8}}, {"form": "[La(C₂H₇O₇P₂)(H₂O)₆]²⁺", "spin": "singlet", "shape": "dodecahedral", "donors": {"phosphoryl O of C₂H₇O₇P₂": 2, "H₂O": 6}, "the_ligands'_movable_protons_are_on": {"phosphoryl O": 3, "alcohol O": 1}, "free_energy_above_it_with_no_outer_waters_kJ_per_mol": {"ωB97M-V": 7.1, "PBE0-D3(BJ)": 4.8, "r²SCAN-D4": 10.3, "LC-ωPBE-D3(BJ)": 1.0}}], "B3LYP-D4_harmonic_wavenumbers_cm⁻¹": "53i 22i 17 44 48 53 65 67 72 82 87 91 94 102 107 115 122 129 131 135 160 164 169 176 190 191 192 201 206 209 211 214 224 227 233 238 245 253 260 269 270 271 284 291 300 313 320 323 330 345 358 370 386 387 393 403 416 429 431 450 478 486 505 528 624 694 716 730 782 860 885 904 935 973 1021 1059 1091 1108 1125 1144 1188 1212 1309 1384 1435 1442 1552 1560 1563 1563 1566 1588 1588 3047 3136 3154 3209 3478 3508 3729 3738 3741 3743 3749 3760 3761 3761 3810 3812 3825 3833 3840 3841 3841", "B3LYP-D4_atoms_Å": "La 0.000 0.000 0.000; O 1.647 -0.401 1.932; P 2.628 -1.431 2.373; O 4.078 -1.294 1.777; O 2.938 -1.372 3.921; C 2.054 -3.129 1.928; C 2.997 -4.199 2.481; O 0.720 -3.302 2.412; P 1.980 -3.159 0.069; O 0.721 -2.454 -0.354; O 3.288 -2.589 -0.420; O 1.939 -4.697 -0.358; H 2.616 -5.194 2.213; H 3.050 -4.123 3.578; H 4.010 -4.087 2.073; O -2.501 0.834 -0.325; O 2.320 -0.081 -1.328; O 1.294 2.274 0.462; O -0.107 1.632 -2.105; O -0.998 1.222 2.189; O -1.202 -1.331 -1.996; O -1.362 -1.616 1.623; H 0.794 3.086 0.282; H -0.321 1.604 2.768; H 0.620 1.507 -2.735; H 2.804 -0.904 -1.095; H -0.631 -2.117 -2.040; H -0.676 -2.254 1.927; H -2.982 1.021 0.497; H 0.740 -3.528 3.357; H 4.086 -1.688 0.857; H 2.914 0.647 -1.092; H 1.629 2.377 1.367; H 1.076 -5.133 -0.244; H -1.390 0.498 2.704; H 2.185 -1.121 4.487; H -2.028 -2.154 1.168; H -3.075 0.236 -0.829; H -1.161 -0.928 -2.877; H -0.916 1.586 -2.638", "forms_compared_with_outer_waters": {"about": "Each is from its own search, and as DFT left it. Their free energies are by ωB97M-V and the learned potential's vibrations, and are unsure by about 10 kJ/mol. ", "forms": [{"form": "[La(C₂H₇O₇P₂)(H₂O)₇]²⁺", "spin": "singlet", "shape": "tricapped trigonal prismatic", "donors": {"phosphoryl O of C₂H₇O₇P₂": 2, "H₂O": 7}, "the_ligands'_movable_protons_are_on": {"phosphoryl O": 3, "alcohol O": 1}, "free_energy_kJ_per_mol": 0}, {"form": "[La(C₂H₇O₇P₂)(H₂O)₈]²⁺", "spin": "singlet", "shape": "capped square antiprismatic", "donors": {"phosphoryl O of C₂H₇O₇P₂": 1, "H₂O": 8}, "the_ligands'_movable_protons_are_on": {"phosphoryl O": 3, "alcohol O": 1}, "free_energy_kJ_per_mol": 29}]}, "its_clusters_with_outer_waters": [{"hydrogen_bonds_given_to_the_outer_waters": 12, "hydrogen_bonds_taken_from_them": 8, "ωB97M-V_charge_on_them_e": 0.49, "B3LYP-D4_bonds_to_the_centre_Å": {"phosphoryl O of C₂H₇O₇P₂": [2.603, 2.616], "H₂O": [2.646, 2.658, 2.693, 2.696, 2.698, 2.716, 2.723]}, "ωB97M-V_chemical_potential_less_that_with_no_outer_waters_kJ_per_mol": -21.4}], "the_first_cluster's_B3LYP-D4_atoms_Å": "La 0.000 0.000 0.000; O 1.493 -0.684 2.036; P 2.348 -1.818 2.515; O 3.869 -1.691 2.112; O 2.416 -1.914 4.069; C 1.774 -3.423 1.803; C 2.619 -4.591 2.319; O 0.393 -3.595 2.123; P 1.917 -3.229 -0.042; O 0.698 -2.459 -0.490; O 3.251 -2.556 -0.299; O 1.955 -4.671 -0.669; H 2.210 -5.530 1.923; H 2.595 -4.628 3.417; H 3.665 -4.499 1.995; O -2.615 0.590 -0.255; O 2.327 -0.180 -1.402; O 1.812 1.978 0.272; O -0.350 1.825 -1.900; O -0.669 1.607 2.062; O -1.220 -1.471 -1.930; O -1.396 -1.586 1.593; H 1.428 2.841 -0.009; H 0.152 1.943 2.477; H 0.275 1.582 -2.631; H 2.803 -0.976 -1.067; H -0.525 -2.155 -1.860; H -0.767 -2.322 1.792; H -2.791 1.462 0.187; H 0.269 -3.860 3.081; H 3.942 -1.931 1.140; H 2.752 0.594 -0.993; H 2.052 2.091 1.215; H 1.069 -5.107 -0.945; H -1.094 1.065 2.769; H 1.550 -1.704 4.576; H -2.117 -1.980 1.048; H -3.193 -0.060 0.173; H -1.241 -1.165 -2.868; H -1.243 1.781 -2.310; O -3.044 -2.675 -0.280; H -3.989 -2.551 -0.454; H -2.555 -2.234 -1.016; O 1.926 1.858 3.020; H 1.907 0.883 2.899; H 2.490 2.039 3.785; O -2.728 3.005 0.972; H -1.906 2.704 1.427; H -2.442 3.692 0.351; O -1.296 -0.337 -4.400; H -1.965 0.306 -4.073; H -1.699 -0.789 -5.157; O -1.636 -0.222 3.863; H -1.708 -0.815 3.068; H -2.523 -0.172 4.250; O 1.262 0.749 -3.828; H 1.692 0.224 -3.120; H 0.492 0.224 -4.129; O 0.225 -1.510 5.337; H 0.305 -1.116 6.220; H -0.467 -0.985 4.849; O -0.070 -4.183 4.674; H -0.972 -4.515 4.798; H -0.068 -3.279 5.062; O -0.226 -5.837 -1.349; H -0.856 -5.533 -0.636; H -0.578 -5.478 -2.178; O -2.885 1.323 -2.886; H -3.554 2.010 -3.029; H -3.023 0.984 -1.970; O 0.462 4.163 -0.765; H -0.205 4.487 -0.140; H 0.027 3.417 -1.245; O -1.679 -4.931 0.700; H -2.218 -4.184 0.359; H -0.937 -4.505 1.179"}, {"species": "[La(C₂H₆O₇P₂)(H₂O)₆]⁺", "spin": "singlet", "coordination_number": 8, "shape": "square antiprismatic", "bonds_to_the_centre": [{"donor": "phosphoryl O of C₂H₆O₇P₂", "B3LYP-D4_lengths_Å": [2.477, 2.489], "ωB97M-V_bond_orders": [0.39, 0.37]}, {"donor": "H₂O", "B3LYP-D4_lengths_Å": [2.651, 2.652, 2.656, 2.656, 2.657, 2.664], "ωB97M-V_bond_orders": [0.25, 0.25, 0.25, 0.24, 0.24, 0.24]}], "ωB97M-V_charges_e": {"La": 1.7, "C₂H₆O₇P₂": -1.4, "H₂O, on average": 0.12}, "the_ligands'_movable_protons_are_on": {"phosphoryl O": 2, "alcohol O": 1}, "most_positive_proton": {"on": "O", "ωB97M-V_charge_e": 0.432, "B3LYP-D4_bond_length_Å": 0.973}, "ωB97M-V_levels_eV": {"highest filled": -9.837, "lowest empty": 0.33}, "ωB97M-V_dipole_D": 30.15, "ωB97M-V_SMD_solvation_energy_kJ_per_mol": -589.7, "B3LYP-D4_zero_point_energy_kJ_per_mol": 655.7, "symmetry_number": 1.0, "searched": {"relaxations by the learned potential": 1232, "constitutions ranked by DFT": 128, "forms that DFT began to relax": 23}, "other_forms": [{"form": "[La(C₂H₆O₇P₂)(H₂O)₇]⁺", "spin": "singlet", "shape": "capped square antiprismatic", "donors": {"phosphoryl O of C₂H₆O₇P₂": 2, "H₂O": 7}, "the_ligands'_movable_protons_are_on": {"phosphoryl O": 2, "alcohol O": 1}, "free_energy_above_it_with_no_outer_waters_kJ_per_mol": {"ωB97M-V": 3.2, "PBE0-D3(BJ)": 4.1, "r²SCAN-D4": -1.4, "LC-ωPBE-D3(BJ)": 8.8}}, {"form": "[La(C₂H₆O₇P₂)(H₂O)₆]⁺", "spin": "singlet", "shape": "dodecahedral", "donors": {"phosphoryl O of C₂H₆O₇P₂": 2, "H₂O": 6}, "the_ligands'_movable_protons_are_on": {"phosphoryl O": 2, "alcohol O": 1}, "free_energy_above_it_with_no_outer_waters_kJ_per_mol": {"ωB97M-V": 1.7, "PBE0-D3(BJ)": 0.1, "r²SCAN-D4": -0.7, "LC-ωPBE-D3(BJ)": 2.5}}, {"form": "[La(C₂H₆O₇P₂)(H₂O)₅]⁺", "spin": "singlet", "shape": "capped octahedral", "donors": {"phosphoryl O of C₂H₆O₇P₂": 2, "H₂O": 5}, "the_ligands'_movable_protons_are_on": {"phosphoryl O": 2, "alcohol O": 1}, "free_energy_above_it_with_no_outer_waters_kJ_per_mol": {"ωB97M-V": 0.6, "PBE0-D3(BJ)": -4.3, "r²SCAN-D4": 1.2, "LC-ωPBE-D3(BJ)": -4.2}}, {"form": "[La(C₂H₆O₇P₂)(H₂O)₅]⁺", "spin": "singlet", "shape": "dodecahedral", "donors": {"phosphoryl O of C₂H₆O₇P₂": 2, "alcohol OH of C₂H₆O₇P₂": 1, "H₂O": 5}, "the_ligands'_movable_protons_are_on": {"phosphoryl O": 2, "alcohol O, bound to the centre": 1}, "free_energy_above_it_with_no_outer_waters_kJ_per_mol": {"ωB97M-V": 6.5, "PBE0-D3(BJ)": 7.6, "r²SCAN-D4": 9.8, "LC-ωPBE-D3(BJ)": 3.6}}], "B3LYP-D4_harmonic_wavenumbers_cm⁻¹": "69i 26 43 50 60 66 68 74 78 81 86 89 93 105 107 108 115 127 153 169 171 180 196 212 215 218 221 224 234 238 244 250 251 258 263 264 277 282 286 290 300 302 334 345 347 351 361 387 390 424 437 441 444 464 476 492 524 533 632 758 772 787 818 843 914 987 994 1041 1058 1092 1099 1129 1176 1201 1311 1381 1434 1446 1561 1564 1566 1571 1591 1606 3042 3126 3150 3389 3433 3746 3747 3755 3758 3758 3758 3760 3810 3811 3836 3837 3838 3839", "B3LYP-D4_atoms_Å": "La 0.000 0.000 0.000; O -2.016 1.407 0.390; P -2.919 1.428 1.605; O -4.098 2.495 1.365; O -2.277 1.762 2.917; C -3.758 -0.216 1.720; C -5.018 -0.144 2.583; O -4.090 -0.578 0.361; P -2.569 -1.482 2.392; O -1.267 -1.372 1.627; O -3.275 -2.880 1.980; O -2.522 -1.445 3.881; H -5.757 0.521 2.113; H -4.787 0.239 3.585; H -5.465 -1.145 2.689; O -1.961 -1.205 -1.317; O 0.401 1.277 2.294; O 2.435 1.041 -0.218; O -0.217 1.662 -2.071; O 1.104 -1.193 -2.094; O 1.691 -1.769 1.032; H -4.510 2.448 0.485; H -4.744 -1.296 0.378; H -3.179 -3.105 1.038; H -2.137 -0.855 -2.204; H -2.767 -1.000 -0.786; H 0.846 0.749 2.974; H -0.495 1.482 2.660; H 2.605 1.836 0.312; H 2.713 1.273 -1.118; H -1.094 2.061 -2.184; H 0.008 1.291 -2.939; H 1.816 -1.817 -1.878; H 0.484 -1.699 -2.644; H 1.395 -2.167 1.866; H 2.597 -1.464 1.201", "forms_compared_with_outer_waters": {"about": "Each is from its own search, and as DFT left it. Their free energies are by ωB97M-V and the learned potential's vibrations, and are unsure by about 10 kJ/mol. ", "forms": [{"form": "[La(C₂H₆O₇P₂)(H₂O)₆]⁺", "spin": "singlet", "shape": "square antiprismatic", "donors": {"phosphoryl O of C₂H₆O₇P₂": 2, "H₂O": 6}, "the_ligands'_movable_protons_are_on": {"phosphoryl O": 2, "alcohol O": 1}, "free_energy_kJ_per_mol": 0}, {"form": "[La(C₂H₆O₇P₂)(H₂O)₇]⁺", "spin": "singlet", "shape": "capped square antiprismatic", "donors": {"phosphoryl O of C₂H₆O₇P₂": 2, "H₂O": 7}, "the_ligands'_movable_protons_are_on": {"phosphoryl O": 2, "alcohol O": 1}, "free_energy_kJ_per_mol": 5}]}, "its_clusters_with_outer_waters": [{"hydrogen_bonds_given_to_the_outer_waters": 12, "hydrogen_bonds_taken_from_them": 7, "ωB97M-V_charge_on_them_e": 0.35, "B3LYP-D4_bonds_to_the_centre_Å": {"phosphoryl O of C₂H₆O₇P₂": [2.479, 2.542], "H₂O": [2.63, 2.638, 2.646, 2.657, 2.664, 2.688]}, "ωB97M-V_chemical_potential_less_that_with_no_outer_waters_kJ_per_mol": -44.7}], "the_first_cluster's_B3LYP-D4_atoms_Å": "La 0.000 0.000 0.000; O -2.308 0.962 0.460; P -3.212 0.734 1.661; O -4.572 1.533 1.448; O -2.624 1.119 2.988; C -3.693 -1.057 1.690; C -4.933 -1.289 2.554; O -3.972 -1.411 0.315; P -2.259 -2.087 2.281; O -0.993 -1.591 1.622; O -2.597 -3.540 1.699; O -2.283 -2.156 3.779; H -5.797 -0.775 2.111; H -4.781 -0.912 3.573; H -5.159 -2.365 2.613; O -1.798 -1.443 -1.336; O 0.118 1.283 2.324; O 2.232 1.403 -0.113; O -0.333 1.439 -2.245; O 1.305 -1.195 -1.946; O 1.918 -1.347 1.229; H -5.016 1.322 0.572; H -4.312 -2.322 0.293; H -2.131 -3.752 0.838; H -2.100 -1.145 -2.224; H -2.604 -1.384 -0.770; H 0.652 0.721 2.934; H -0.795 1.274 2.688; H 2.228 2.066 -0.843; H 2.994 0.806 -0.266; H -1.280 1.700 -2.288; H -0.195 0.841 -3.017; H 1.374 -2.131 -1.662; H 0.817 -1.170 -2.796; H 1.896 -1.127 2.192; H 2.805 -1.085 0.891; O 1.517 -3.551 -0.415; H 0.573 -3.819 -0.465; H 1.569 -2.900 0.319; O 4.182 -0.626 -0.150; H 5.043 -0.529 0.283; H 4.228 -1.472 -0.664; O -1.252 -3.975 -0.579; H -1.448 -3.110 -1.026; H -1.597 -4.666 -1.164; O 4.112 -3.065 -1.411; H 4.115 -3.011 -2.379; H 3.208 -3.365 -1.177; O -0.070 -1.996 5.271; H -0.890 -2.083 4.712; H 0.250 -2.903 5.394; O 1.610 -0.508 3.800; H 1.025 -1.074 4.377; H 2.355 -0.232 4.355; O 1.734 3.231 -2.109; H 2.258 3.192 -2.923; H 0.937 2.677 -2.286; O -0.149 -0.500 -4.209; H 0.153 -0.327 -5.114; H -1.131 -0.537 -4.243; O -3.094 1.827 -1.947; H -3.314 2.770 -1.945; H -2.858 1.587 -1.011; O -5.528 0.676 -0.905; H -5.182 -0.214 -0.689; H -4.836 1.058 -1.484; O -3.484 0.690 5.547; H -3.202 0.839 4.613; H -3.863 1.536 5.826; O -2.824 -0.350 -3.662; H -3.649 -0.714 -4.015; H -3.061 0.481 -3.195"}], "run_times": ["a search by a learned potential (OrbMol-v2, with a cheap continuum), with single points and forces by B3LYP-D4 in C-PCM water in PySCF, 3 runs (42 to 46 atoms): 1,956 to 3,334 s each on 16 vCPUs (AMD EPYC).", "relaxation of the likeliest forms by B3LYP-D4 in C-PCM water, in PySCF, 6 runs (39 to 46 atoms): 1,031 to 5,812 s each on 16 vCPUs (AMD EPYC, Intel Xeon).", "a search by a learned potential (OrbMol-v2, with a cheap continuum and a closed-shell stand-in for the centre), with single points and forces by B3LYP-D4 in C-PCM water in PySCF, 3 runs (42 to 43 atoms): 2,111 to 3,676 s each on 16 vCPUs (AMD EPYC).", "a search by a learned potential (OrbMol-v2, with a cheap continuum), with single points by B3LYP-D4 in C-PCM water in PySCF (3 atoms): 18 s on 8 vCPUs (AMD EPYC).", "relaxation of the likeliest forms by B3LYP-D4 in C-PCM water, in PySCF (3 atoms): 17 s on 4 vCPUs (AMD EPYC).", "vibrations by B3LYP-D4 in C-PCM water, in PySCF (3 atoms): 5 s on 4 vCPUs (AMD EPYC).", "def2-TZVPD single points in PySCF, in four functionals in SMD water, and in ωB97M-V also in C-PCM and a vacuum (3 atoms): 11 s on 4 vCPUs (AMD EPYC).", "def2-TZVPD single points in PySCF, in four functionals in SMD water, and in ωB97M-V also in C-PCM and a vacuum, 15 runs (36 to 43 atoms): 997 to 2,229 s each on 16 vCPUs (AMD EPYC, Intel Xeon).", "vibrations by B3LYP-D4 in C-PCM water, in PySCF, 14 runs (33 to 43 atoms): 1,010 to 3,012 s each on 32 vCPUs (AMD EPYC, Intel Xeon).", "a search of outer waters by a learned potential (OrbMol-v2, with a cheap continuum), 4 runs (72 to 79 atoms): 1,025 to 2,677 s each on 32 vCPUs (AMD EPYC, Intel Xeon).", "relaxation with outer waters by B3LYP-D4 in C-PCM water, in PySCF, 8 runs (72 to 79 atoms): 1,515 to 4,072 s each on 32 vCPUs (AMD EPYC, Intel Xeon).", "a search of outer waters by a learned potential (OrbMol-v2, with a cheap continuum), with a closed-shell stand-in for the centre, 4 runs (72 to 79 atoms): 2,359 to 2,938 s each on 32 vCPUs (AMD EPYC).", "def2-TZVPD single points in PySCF, in three functionals in SMD water, 4 runs (72 to 79 atoms): 1,327 to 2,634 s each on 60 vCPUs (AMD EPYC, Intel Xeon).", "vibrations with outer waters by B3LYP-D4 in C-PCM water, in PySCF, 13 runs (72 to 76 atoms): 2,603 to 6,365 s each on 32 vCPUs (AMD EPYC, Intel Xeon).", "def2-TZVPD single points in PySCF, in four functionals in SMD water, and in ωB97M-V also in C-PCM and a vacuum, 2 runs (33 atoms): 1,561 to 1,856 s each on 8 vCPUs (AMD EPYC, Intel Xeon)."]}